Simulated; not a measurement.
{"formula": "Cd5O4(OH)2", "space_group": "P-3m1", "property": "orbital make-up of the electronic states", "method": {"name": "r²SCAN+rVV10, with Löwdin's projections of the states", "program": "our DFT code", "known_error": "In our tests on 61 crystals, our DFT code and VASP agreed within 0.05 eV on a centre and 1 point on a share nine times in ten, but another choice of orbitals often changes a share by 10 to 60% of itself, and typically moves a centre by 0.1 eV, or by 0.3 for an early metal's d and 0.7 for a metal's p."}, "notes": ["Our DFT code projects the states on free atoms' orbitals, made orthogonal by Löwdin's method, and our own script averages over energy, so counts and shares are approximate.", "A shell's centre is the mean energy of the middle 80% of its filled states, over all its element's atoms, and its marks are the means around their 10% and 90% points. Its count includes its share of the bonds, so a formally empty shell has one too.", "What a shell has below the lowest energy that is counted, as in the 2s bands of N, O and F, is left out, so its count can be short.", "In our tests against measurement (in arXiv:1505.05245 and arXiv:2007.11150), r²SCAN put the d states of Zn and Cd 1.6 to 3.2 eV too high.", "Energies are from the valence-band top, and states are counted down to −12 eV, or −17 for Cd 4d. A shell may have gaps between its marks, so its centre is a mean and needn't be a level. Weight in a distant band can pull a mark far out, and the centre too.", "The shares of the highest filled and the lowest empty state are means over any states that are degenerate with them. Those within 0.3 eV can differ, since a flatter band nearby can outweigh that state.", "The remaining notes are on the crystal's structure and ground state.", "The gap of an oxide of Zn, Cd, In or tetravalent Sn in r²SCAN+rVV10 is often half the real one."], "caution": "Some of these results are doubtful; see the notes after them.", "structure": {"cell": {"a": 3.354, "c": 15.681}, "sites": [["Cd", "1a", 0, 0, 0], ["Cd", "2d", "1/3", "2/3", 0.1704], ["Cd", "2d", "1/3", "2/3", 0.6591], ["O", "2c", 0, 0, 0.2557], ["O", "2d", "1/3", "2/3", 0.4165], ["O", "2d", "1/3", "2/3", 0.9148], ["H", "2d", "1/3", "2/3", 0.478]], "relaxed_in": "r²SCAN+rVV10", "starting_structure": "a calculated one, made by putting other elements into a structure from the Materials Project or the Crystallography Open Database and relaxing it with the learned potential PET-OMat"}, "values": {"filled_shells": {"Cd 4d": {"electrons_per_atom": 9.9, "centre_eV": -6.65, "lower_mark_eV": -7.3, "upper_mark_eV": -5.0}, "O 2p": {"electrons_per_atom": 5.3, "centre_eV": -2.55, "lower_mark_eV": -6.8, "upper_mark_eV": -0.5}, "H 1s": {"electrons_per_atom": 0.3, "centre_eV": -6.47, "lower_mark_eV": -8.0, "upper_mark_eV": -3.4}}, "shares_within_0.3_eV_of_the_valence_band_top_percent": {"O 2p": 85, "Cd 4d": 13, "the rest": 2}, "shares_within_0.3_eV_of_the_conduction_band_bottom_percent": {"O 2p": 10, "H 1s": 2, "the rest": 87}, "shares_of_the_highest_filled_state_percent": {"O 2p": 85, "Cd 4d": 14, "the rest": 1}, "shares_of_the_lowest_empty_state_percent": {"O 2p": 3, "H 1s": 3, "the rest": 94}}, "ground_state": {"method": "r²SCAN+rVV10", "program": "our DFT code", "energy_above_hull_meV_per_atom": 19, "magnetic_order": "none"}, "notes_on_the_results": {"notes": ["The rest of the states lies in shells that aren't named, such as most elements' outer s, or in no orbital, as between the atoms. At the conduction-band bottom it is so large that the named shells are a poor description. Most metals' empty p shells aren't projected on, so their neighbours' counts and shares take in part of that weight."]}, "run_times": {"this_property": ["Our DFT code, r²SCAN+rVV10 single point with density of states (13 atoms, 300 k-points, 1,444-point k-mesh for the density of states): 19 s on 16 vCPUs (Intel Xeon)."]}}